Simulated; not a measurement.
{"formula": "CaMo6Se8", "space_group": "R-3", "property": "band gap", "method": {"name": "HSE06, without phonons or spin–orbit coupling", "program": "dft", "known_error": "In our tests HSE06 closed several narrow gaps, of up to 0.3 eV, and an optical one of 0.75 eV. A zero can also be false where the real crystal has a lower symmetry."}, "notes": ["The calculation keeps the crystal's symmetry, so it could miss a gap that needs orbitals or charges to order, or atoms to pair."], "values": {"band_gap_eV": 0.0}, "structure": {"cell": {"a": 9.608, "c": 11.897}, "sites": [["Ca", "3a", 0, 0, 0], ["Mo", "18f", 0.0157, 0.1669, 0.4069], ["Se", "6c", 0, 0, 0.239], ["Se", "18f", 0.0017, 0.3736, 0.251]], "relaxed_in": "r²SCAN", "starting_structure": "a calculated one from the Alexandria database"}, "ground_state": {"method": "r²SCAN", "program": "dft", "energy_above_hull_meV_per_atom": 6, "band_gap_eV": 0.0, "magnetic_order": "none"}, "notes_on_the_results": {"notes": ["The remaining notes are on the crystal's structure and ground state.", "The ground state's Fermi level lies about 0.3 eV below a gap of about 1.3 eV, with 2 holes between them for every 15 atoms."]}, "run_times": {"this_property": ["HSE06 single point with band energies (15 atoms, 54 k-points, bands at 6 k-points): 39 s on 16 vCPUs (AMD EPYC).", "HSE06 single point (15 atoms, 54 k-points): 22 s on 16 vCPUs (AMD EPYC).", "Together these used 16 vCPU-minutes."]}}